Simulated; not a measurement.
{"formula": "BiInO3", "space_group": "Pnma", "property": "infrared spectrum", "method": {"name": "r²SCAN, from the harmonic vibrations at Γ and the Born charges", "program": "dft", "known_error": "In our tests of r²SCAN on 200 measured infrared and Raman lines of 41 crystals, half of the frequencies were within 1.6% and nine in ten within 7%, soft ones worst, but no intensity was compared with a measurement."}, "notes": ["By symmetry, the optical modes are 7Ag + 5B1g + 7B2g + 5B3g, seen in Raman spectra alone; 9B1u + 7B2u + 9B3u, seen in infrared spectra alone; and 8Au, seen in neither.", "The lines are at their harmonic, transverse frequencies. Stability away from Γ wasn't calculated. Only some are described one by one, mostly the strongest. Intensities are areas, averaged over directions and for a mole of the formula as it's written. A relative one has the largest as 100, and is null where symmetry forbids the line. Brackets give the direction of the field that is absorbed. Only the main shares of the kinetic energy are given. A line with no motion named may still stretch bonds.", "The values leave out spin–orbit coupling.", "The remaining notes are on the crystal's structure and ground state.", "A real form can lie above another if it is made at high pressure or temperature. DFT can also misrank two forms, as r²SCAN puts rutile above anatase, and hcp Co above bcc.", "With spin–orbit coupling a gap in r²SCAN is usually too narrow, so it needn't be nearer the real one than the gap without."], "values": {"infrared_active_lines": 25, "strongest_line_cm-1": 352, "its_intensity_km_per_mol": 882, "total_intensity_km_per_mol": 4799, "highest_polar_longitudinal_frequency_cm-1": 594, "lines": [{"frequency_cm-1": 59, "symmetry": "B2u (∥ b)", "relative_intensity": 58, "raman_active": false, "kinetic_energy": "O 60%, Bi 24%, In 16%"}, {"frequency_cm-1": 136, "symmetry": "B1u (∥ c)", "relative_intensity": 18, "raman_active": false, "kinetic_energy": "In 38%, O 33%, Bi 30%"}, {"frequency_cm-1": 172, "symmetry": "B2u (∥ b)", "relative_intensity": 34, "raman_active": false, "kinetic_energy": "In 54%, O 35%"}, {"frequency_cm-1": 176, "symmetry": "B1u (∥ c)", "relative_intensity": 48, "raman_active": false, "kinetic_energy": "O 62%, In 36%"}, {"frequency_cm-1": 178, "symmetry": "B3u (∥ a)", "relative_intensity": 22, "raman_active": false, "kinetic_energy": "In 70%, O 27%"}, {"frequency_cm-1": 225, "symmetry": "B3u (∥ a)", "relative_intensity": 66, "raman_active": false, "kinetic_energy": "In 54%, O 44%"}, {"frequency_cm-1": 352, "symmetry": "B1u (∥ c)", "relative_intensity": 100, "raman_active": false, "kinetic_energy": "O 91%", "motion": "stretches In–O and Bi–O"}, {"frequency_cm-1": 363, "symmetry": "B2u (∥ b)", "relative_intensity": 72, "raman_active": false, "kinetic_energy": "O 95%", "motion": "stretches Bi–O"}, {"frequency_cm-1": 493, "symmetry": "B3u (∥ a)", "relative_intensity": 40, "raman_active": false, "kinetic_energy": "O 94%", "motion": "stretches Bi–O and In–O"}, {"frequency_cm-1": 566, "symmetry": "B3g", "relative_intensity": null, "raman_active": true, "kinetic_energy": "O 100%", "motion": "stretches In–O"}], "all_absorbing_lines_cm-1": [59, 74, 77, 118, 129, 136, 172, 176, 178, 195, 199, 211, 215, 225, 253, 257, 352, 363, 414, 453, 462, 462, 493, 501, 536], "their_relative_intensities": [58, 0, 1, 4, 13, 18, 34, 48, 22, 0, 0, 6, 16, 66, 4, 1, 100, 72, 6, 1, 5, 11, 40, 12, 7]}, "structure": {"cell": {"a": 6.039, "b": 8.125, "c": 5.6}, "sites": [["Bi", "4c", 0.0409, 0.25, 0.4882], ["In", "4a", 0, 0, 0], ["O", "4c", 0.4548, 0.25, 0.6327], ["O", "8d", 0.1841, 0.5575, 0.67]], "relaxed_in": "r²SCAN", "starting_structure": "a calculated one from the Materials Project"}, "ground_state": {"method": "r²SCAN", "program": "dft", "energy_above_hull_meV_per_atom": 36, "magnetic_order": "none"}, "notes_on_the_results": {"notes": ["The Born charges, as means over directions and each element's atoms, are 4.51 for Bi, 3.58 for In and −2.69 for O.", "The remaining notes are on the crystal's structure and ground state.", "Another structure of this formula, one from the Materials Project in space group Pna2_1, lies 8 meV per atom below the crystal.", "Without spin–orbit coupling, a wide gap in r²SCAN of an oxide of Bi is typically within about 10% of the measured edge of absorption."]}, "run_times": {"this_property": ["r²SCAN DFPT Γ-point phonons, permittivity and Born charges with their ground state (20 atoms, 36 k-points, 144-point k-mesh for the field's response in a reduced basis): 4.5 min on 16 vCPUs (AMD EPYC)."]}}